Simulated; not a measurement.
{"formula": "Rb3AuO", "space_group": "Pm-3m", "property": "Seebeck coefficient against doping and temperature", "of": {"carriers": "electrons"}, "method": {"name": "Boltzmann equation at a constant relaxation time, on r²SCAN's bands with spin–orbit coupling and without rVV10", "program": "The DFT code and BoltzTraP2 26.3.1", "known_error": "In our tests on 18 doped crystals with gaps under 1 eV in r²SCAN, it missed 76 measured coefficients by 24 μV/K in the median, and nine in ten by under 100."}, "notes": ["BoltzTraP2 interpolated the bands from 180 k-points that symmetry leaves distinct, and misses further points near the edges by about 1 meV.", "The undoped values hang on the gap, and the coefficient above all on the assumption that electrons and holes have the same relaxation time.", "Each mass is that of one parabolic band with as many electrons and the same conductivity or Seebeck coefficient. Those are of the electrons alone, and count the undoped crystal's own among them.", "While one sign of carrier conducts, the coefficient depends on how the relaxation time changes with energy, and not on its length. The second set of values has scattering in proportion to the density of states, which in doped crystals missed measurements by more, nearly always falling short, and sometimes had the wrong sign.", "The highest power factor is sought among the dopings of 10¹⁷ to 10²¹ per cm³ that give the coefficient the carriers' own sign, and leave the Fermi level within 0.5 eV of the gap.", "Doping only moves the Fermi level in the static crystal's bands, which is crude at 10²¹ per cm³. Phonon drag and polarons are left out, and whether the crystal can be so doped or so heated isn't calculated.", "The remaining notes are on the crystal's structure and ground state.", "A real form can lie above another if it is made at high pressure or temperature. DFT can also misrank two forms, as r²SCAN puts rutile above anatase, and hcp Co above bcc.", "The ground state's two gaps alone don't show whether spin–orbit coupling has inverted the bands."], "caution": "Some of these results are doubtful; see the notes after them.", "values": {"net_doping_per_cm3": [1e+18, 1e+19, 1e+20, 1e+21], "seebeck_coefficient_microvolt_per_K": {"300 K": [-249, -261, -109, -32], "600 K": [-98, -121, -164, -62], "900 K": [-75, -81, -123, -88]}, "seebeck_coefficient_with_scattering_by_density_of_states_microvolt_per_K": {"300 K": [-329, -211, -66, -12], "600 K": [-195, -188, -122, -24], "900 K": [-150, -148, -130, -37]}, "conductivity_over_relaxation_time_1e18_per_ohm_m_s": {"300 K": [0.18, 0.73, 6.6, 51], "600 K": [2.8, 2.9, 6.7, 50], "900 K": [8.5, 8.7, 11, 48]}, "undoped_seebeck_coefficient_microvolt_per_K": {"300 K": -184, "600 K": -96, "900 K": -74}, "undoped_seebeck_coefficient_with_scattering_by_density_of_states_microvolt_per_K": {"300 K": -348, "600 K": -196, "900 K": -150}, "undoped_conductivity_over_relaxation_time_1e18_per_ohm_m_s": {"300 K": 0.15, "600 K": 2.7, "900 K": 8.5}, "undoped_carriers_of_each_sign_per_cm3": {"300 K": 1.7e+18, "600 K": 3.3e+19, "900 K": 1.1e+20}, "fermi_level_above_the_conduction_band_bottom_eV": {"300 K": [-0.05, -0.01, 0.09, 0.35], "600 K": [-0.02, -0.01, 0.06, 0.34], "900 K": [0.02, 0.03, 0.06, 0.32]}, "conductivity_mass_in_electron_masses": {"300 K": [0.39, 0.4, 0.43, 0.56], "600 K": [0.44, 0.44, 0.46, 0.57], "900 K": [0.49, 0.49, 0.5, 0.59]}, "seebeck_mass_in_electron_masses": {"300 K": [0.79, 0.8, 0.86, 1.1], "600 K": [0.88, 0.88, 0.91, 1.1], "900 K": [0.95, 0.95, 0.96, 1.0]}, "highest_power_factor_over_relaxation_time_1e10_W_per_m_K2_s": {"300 K": 7.8, "600 K": 22, "900 K": 39}, "doping_at_that_power_factor_per_cm3": {"300 K": 7e+19, "600 K": 3e+20, "900 K": 6e+20}, "seebeck_coefficient_at_that_power_factor_microvolt_per_K": {"300 K": -126, "600 K": -111, "900 K": -109}, "gap_of_these_bands_eV": 0.2}, "structure": {"cell": {"a": 5.45}, "sites": [["Rb", "3c", 0, 0.5, 0.5], ["Au", "1a", 0, 0, 0], ["O", "1b", 0.5, 0.5, 0.5]], "relaxed_in": "r²SCAN+rVV10", "starting_structure": "a measured one from the Crystallography Open Database"}, "ground_state": {"method": "r²SCAN+rVV10", "program": "dft", "energy_above_hull_meV_per_atom": 35, "magnetic_order": "none"}, "notes_on_the_results": {"notes": ["The undoped crystal's own electrons and holes change the coefficient by 10 μV/K or more up to 10¹⁸ per cm³ at 300 K, up to 10²⁰ at 600 K and up to 10²⁰ at 900 K, and the second set's often at heavier doping and lower temperature too. Those values hang on the gap, and on giving electrons and holes the same relaxation time. r²SCAN usually makes a gap too narrow. HSE06 gives these bands a gap of 0.94 eV.", "The bands have a gap of 0.20 eV, against a gap of 0.24 eV without spin–orbit coupling.", "Within 0.3 eV of their bottom, the conduction bands have minima at X (3 valleys). Valleys with a barrier of under 15 meV between them count as one.", "The remaining notes are on the crystal's structure and ground state.", "Another structure of this formula, one built by analogy with a form of Rb₃OCl, in space group Pnma, lies 27 meV per atom below the crystal.", "In r²SCAN+rVV10, a gap as narrow as this crystal's is often half the real one, or less."]}, "run_times": {"this_property": ["r²SCAN single point, 2 runs (5 atoms): 4 s (54 k-points) and 8 s (256 k-points) on 4 vCPUs (AMD EPYC).", "r²SCAN single point with band energies, 3 runs (5 atoms, 128 k-points): from 8 s (bands at 48 k-points) to 8 s (bands at 6 k-points) on 4 vCPUs (AMD EPYC), summing to 24 s.", "r²SCAN+SOC single point with band energies (5 atoms, 108 k-points, bands at 19 k-points): 16 s on 4 vCPUs (Intel Xeon).", "r²SCAN+SOC single point with band energies, 2 runs (5 atoms, 108 k-points): 10 s (bands at 75 k-points) and 17 s (bands at 118 k-points) on 16 vCPUs (Intel Xeon).", "BoltzTraP2, band interpolation and Boltzmann transport (5 atoms, 5 bands, 180 irreducible k-points): 5 s on 4 vCPUs (AMD EPYC).", "BoltzTraP2, band interpolation and search for valleys (5 atoms, 5 bands, 180 irreducible k-points): 3 s on 4 vCPUs (AMD EPYC).", "Together these used 11 vCPU-minutes."]}}